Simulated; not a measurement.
{"what": "The least recoil energy that knocks Hf off a surface, as in sputtering and in the ion step of plasma atomic layer etching", "surface": "hydroxylated monoclinic HfO₂(-111), with 2.3 terminal OH and 2.3 bridging OH per nm², then modified (OH replaced by Br: 1 in the cell, or 0.8 per nm²)", "kick": "It's given to the Hf atom, along the outward normal.", "series": "Other records change the material, its ending, the modifier, its coverage, the kicked atoms or the angle.", "method": "Born–Oppenheimer molecular dynamics in plane-wave PAW DFT, with r²SCAN in VASP, a cutoff of 400 eV and no dipole correction. It has Γ alone, Gaussian smearing of 0.08 eV, whose free energy it follows, and the PAW files Br, H, Hf_pv and O.", "search": "The kicked atoms are given one common velocity, and the rest start still, at 0 K. Velocity Verlet moves them on VASP's forces, with no thermostat and a time step that keeps each move under about 0.1 Å. As bonds stretch, the electrons are solved again from spin-polarised starts, and a lower state is taken. A trial near the threshold then goes back to about where that state became the lower. The energy that it still gains is added to the outward motion of the kicked atoms and their ligands. A trial ends once the leading atom has turned back, or has come clear, with whatever it carries, by 2.5 Å more than the covalent radii's sum and at least 4 Å, or by 0.8 Å less once it's over the whole slab and pulled by under 0.2 eV/Å. One that does neither in 1.6 ps or 700 steps, or that nears the slab's next image, counts as not leaving. One that is clear counts as leaving if it has energy to spare. That is its kinetic energy along the normal, less the binding that remains and the numerical drift of the total energy, of which a hot molecule, or one with atoms that weren't kicked, is charged only its rise's share. The binding comes from the slab and the fragment calculated apart, each neutral and as it stands. Kicks are tried until one that takes it off and one that doesn't lie within 6%. That assumes that a stronger kick never does less, which can fail where the atom runs into others or can take them with it. Where that seemed likely, a weaker kick was tried too.", "limits": "This is one site and one direction, and counts only the first flight. What leaves is taken to be neutral, and the electrons stay in their lowest state that was found. Their total spin is free to change, which a real flight may be too quick for, and would then cost more. There are no vibrations, which would spread the threshold, and no spin–orbit coupling, which would lower it for a heavy open-shell atom. It isn't the ion energy at which sputtering begins, since an ion passes on only part of its energy, and that has to be turned outwards.", "check_against_measurements": "Three thresholds in r²SCAN were checked against electron-beam damage. A threshold's largest part is the energy to free an atom, which was checked by 24 elements' cohesive energies, without zero-point or spin–orbit terms. In r²SCAN those are a mean of 0.36 eV (6%) off, and the differences between elements 0.51 eV (25%), of which 94% have the right sign. The three thresholds meet the marks that were set beforehand, and those differences miss theirs, of 20%. Neither check has a surface of this sort, so it's unchecked.", "slab": "Hf₃₆BrH₁₁O₇₇, over 131 Å². The slab was cut from the bulk crystal, with 3 trilayers, of which the lowest is held. Water was split on it, at places that were sought with the learned potential PET-MAD and ranked in r²SCAN+rVV10. Its back has the same ending, which is held too. Of the surface before its modification: A terminal OH can lean over to bridge two Hf at almost no change of energy, so an adsorbate can move it. On the like face of ZrO₂ every OH is bridging. The modified layer is the lowest, in r²SCAN+rVV10 in our DFT code, of those that learned potentials proposed after 4,953 trial structures. A plasma leaves a layer that is less ordered, and often thicker. Its lattice is r²SCAN+rVV10's, from our DFT code. Its free atoms were relaxed in r²SCAN in VASP, to a largest force of 0.03 eV/Å.", "threshold_in_r²SCAN": {"eV": 21.6, "between_eV": [20.98, 22.12], "found": "as the middle of those two kicks, to within 2.6%", "the_Hf_leaves_just_above_it_as": "HfBrO(OH)"}, "the_kicked_atoms": {"about": "In r²SCAN, before the kick. Bonds are judged by distance, up to 1.25 times the covalent radii's sum, but none is counted between a compound's cations, and only one for an H on a non-metal. Bader's charges scatter by about 0.1 e between like atoms.", "kicked_mass_Da": 178.5, "depth_of_the_Hf_under_the_highest_atom_Å": 2.12, "bonds_to_the_rest_Å": {"Hf–O": [1.99, 2.12, 2.16, 2.17, 2.17, 2.18], "Hf–Br": [3.39]}, "in_the_way": "Going straight, a kicked Hf would pass 1.92 Å from O 115. They're 2.17 Å apart at rest, and their covalent radii sum to 2.41. That atom is carried off too.", "Bader_charges_e": {"the_kicked_Hf": 2.64, "mean_of_the_atoms_that_hold_it": {"Br": -0.72, "O": -1.31}}, "the_slab's_gap_on_these_k_points_eV": 4.52}, "frozen_removal_energy": {"about": "The energy to take the kicked atoms far away with every atom frozen, theirs and the slab's, as single points on the r²SCAN structure. The slab and the free atoms are each neutral, and each the lowest that a few starting spins led to. The other methods start from r²SCAN's electronic states, and only rVV10 has long-range dispersion. Nothing relaxes, so it's more than a desorption energy.", "eV": {"r²SCAN": 24.8, "r²SCAN+rVV10": 25.14, "PBEsol": 24.79, "RPBE": 22.32, "HSE06": 24.96}, "the_methods": "agree that it costs energy", "spread_eV": 2.82, "spread_%_of_r²SCAN's": 11.4, "moments_in_r²SCAN_μB": {"free Hf": 2, "the slab that is left": 4.0}}, "trials_in_r²SCAN": [{"kick_eV": 19.89, "outcome": "the Hf turned back", "after_fs": 225, "steps_calculated": 169, "highest_rise_Å": 3.23, "drift_of_the_total_energy_%_of_the_kick": 2.7}, {"kick_eV": 20.98, "outcome": "the Hf turned back", "after_fs": 237, "steps_calculated": 181, "highest_rise_Å": 3.45, "drift_of_the_total_energy_%_of_the_kick": 2.8}, {"kick_eV": 22.12, "outcome": "HfBrO(OH) leaves", "after_fs": 254, "steps_calculated": 187, "highest_rise_Å": 4.62, "kinetic_energy_along_the_normal_eV": 1.35, "binding_that_remains_eV": 0.16, "spare_eV": 1.02, "drift_of_the_total_energy_%_of_the_kick": 2.7}, {"kick_eV": 24.59, "outcome": "HfBrO(OH) leaves", "after_fs": 199, "steps_calculated": 151, "highest_rise_Å": 4.84, "kinetic_energy_along_the_normal_eV": 4.46, "binding_that_remains_eV": 0.25, "spare_eV": 4.02, "drift_of_the_total_energy_%_of_the_kick": 2.2}, {"kick_eV": 35.02, "outcome": "HfBrO(OH) leaves", "after_fs": 159, "steps_calculated": 127, "highest_rise_Å": 5.77, "kinetic_energy_along_the_normal_eV": 11.56, "binding_that_remains_eV": 0.05, "spare_eV": 11.27, "drift_of_the_total_energy_%_of_the_kick": 1.4}], "the_slowest_flight_that_left": {"about": "In r²SCAN, after the kick of 22.12 eV. The rise, the kinetic energy and the pull are along the normal, for the centre of mass of the kicked atoms with any ligands that hung on them, less any that have broken away. Their moment is that within the PAW spheres, which hold only part of it.", "columns": ["fs", "rise_Å", "kinetic_energy_eV", "the_cell's_potential_energy_eV", "pull_back_eV_per_Å", "moment_μB"], "rows": [[11.8, 0.57, 19.93, 2.02, 6.32, 0.0], [22.3, 1.03, 16.63, 4.48, 7.48, 0.0], [34.3, 1.51, 12.97, 7.0, 7.69, 0.0], [49.3, 2.03, 8.93, 10.09, 8.12, 0.0], [67.3, 2.51, 4.98, 12.86, 7.49, 0.0], [94.3, 3.02, 1.93, 14.07, 5.42, 0.0], [147.75, 3.5, 0.29, 13.43, -0.48, 0.0], [203.33, 4.01, 0.84, 15.61, 0.49, 0.0], [245.93, 4.51, 1.93, 13.97, 1.11, 0.0]], "hardest_pull_eV_per_Å": 8.27, "at_a_rise_of_Å": 2.21, "as_HfBrO(OH)_comes_clear": {"angle_from_the_normal_deg": 41, "kinetic_energy_of_its_sideways_motion_eV": 1.02, "kinetic_energy_of_its_rotation_and_vibration_eV": 2.97, "kinetic_energy_of_the_slab_eV": 3.26, "largest_move_of_an_atom_of_the_slab_Å": 0.94}}, "least_energy_of_a_particle_that_could_give_the_kick": {"about": "By the kinematics of one elastic head-on collision, from the r²SCAN threshold. They hold only for one direct hit from behind the atom, as by an electron that has crossed a thin foil, and aren't thresholds for a plasma's ions.", "an_ion_eV": {"He": 251.0, "Ne": 59.0, "Ar": 36.1, "Kr": 24.8, "Xe": 22.1}, "an_electron_keV": 922.0}, "tests_of_the_method": {"The frozen removal energy in r²SCAN on a shifted 2×2 mesh": {"eV": 24.84, "difference_eV": 0.04, "difference_%": 0.2}, "The frozen removal energy in r²SCAN with harder or semicore PAW files at 600 eV": {"eV": 24.62, "difference_eV": -0.19, "difference_%": -0.7}}, "structure": {"about": "In Å, with atoms counted from 0.", "cell": [[11.87, 0.0, 0.0], [-4.945, 11.033, 0.0], [0.0, 0.0, 25.2]], "symbols": ["H", "H", "H", "O", "O", "O", "H", "H", "H", "O", "O", "O", "O", "O", "O", "O", "O", "O", "Hf", "Hf", "Hf", "O", "O", "O", "Hf", "Hf", "Hf", "Hf", "Hf", "Hf", "O", "O", "O", "Hf", "Hf", "Hf", "O", "O", "O", "O", "O", "O", "O", "O", "O", "O", "O", "O", "O", "O", "O", "O", "O", "O", "Hf", "Hf", "Hf", "Hf", "Hf", "Hf", "O", "O", "O", "Hf", "Hf", "Hf", "O", "O", "O", "Hf", "Hf", "Hf", "O", "O", "O", "O", "O", "O", "O", "O", "O", "O", "O", "O", "O", "O", "O", "O", "O", "O", "Hf", "Hf", "Hf", "O", "O", "O", "Hf", "Hf", "Hf", "Hf", "Hf", "Hf", "O", "O", "O", "Hf", "Hf", "Hf", "O", "O", "O", "O", "O", "O", "O", "O", "O", "H", "O", "O", "H", "H", "Br", "H", "H"], "positions": [[0.148, 4.439, 2.0], [6.411, 8.122, 2.001], [5.751, 0.775, 2.004], [0.933, 4.409, 2.553], [7.196, 8.091, 2.554], [6.536, 0.742, 2.556], [1.708, 5.995, 2.787], [-3.897, 9.674, 2.787], [7.313, 2.317, 2.789], [2.221, 6.74, 3.193], [-3.384, 10.418, 3.194], [7.827, 3.063, 3.194], [-0.62, 7.793, 3.717], [10.59, 0.437, 3.717], [4.985, 4.115, 3.717], [4.84, 7.878, 3.891], [4.18, 0.523, 3.891], [-1.425, 4.201, 3.891], [9.5, 2.307, 4.263], [-1.71, 9.662, 4.263], [3.895, 5.984, 4.263], [2.403, 9.348, 4.307], [8.008, 5.67, 4.308], [1.743, 1.992, 4.309], [-1.849, 6.241, 4.467], [4.416, 9.918, 4.467], [3.756, 2.563, 4.468], [0.655, 3.841, 4.484], [6.92, 7.519, 4.484], [6.26, 0.164, 4.485], [-2.957, 8.05, 4.527], [8.253, 0.694, 4.528], [2.648, 4.372, 4.528], [1.168, 7.764, 4.787], [0.508, 0.409, 4.787], [6.774, 4.087, 4.787], [0.213, 5.793, 5.187], [6.478, 9.47, 5.187], [5.817, 2.116, 5.188], [-0.556, 2.245, 5.378], [5.71, 5.923, 5.378], [0.104, 9.6, 5.378], [2.897, 6.879, 5.728], [-2.708, 10.556, 5.728], [8.502, 3.201, 5.728], [-1.884, 6.48, 6.428], [4.375, 10.155, 6.42], [3.716, 2.798, 6.432], [6.623, 0.178, 6.793], [7.286, 7.523, 6.793], [1.027, 3.849, 6.81], [0.854, 7.656, 6.938], [6.465, 3.983, 6.944], [0.204, 0.308, 6.948], [-0.104, 5.658, 7.282], [5.5, 1.987, 7.275], [6.158, 9.332, 7.266], [5.977, 5.982, 7.58], [-0.28, 2.309, 7.594], [0.378, 9.659, 7.549], [4.214, 0.412, 7.507], [4.876, 7.76, 7.489], [-1.388, 4.091, 7.488], [-2.692, 10.875, 7.747], [2.916, 7.188, 7.731], [8.525, 3.523, 7.734], [9.638, 1.679, 7.738], [-1.572, 9.037, 7.743], [4.024, 5.35, 7.728], [-2.845, 7.471, 7.976], [8.363, 0.12, 7.976], [2.757, 3.789, 8.004], [8.015, 5.5, 8.317], [2.402, 9.167, 8.3], [1.756, 1.809, 8.34], [1.634, 5.651, 8.549], [7.247, 1.98, 8.539], [-3.971, 9.319, 8.52], [-1.096, 6.557, 8.854], [5.143, 10.202, 8.82], [4.522, 2.872, 8.852], [6.007, 6.384, 9.604], [0.429, 10.097, 9.579], [-0.239, 2.763, 9.606], [-2.323, 10.917, 9.88], [8.917, 3.604, 9.82], [3.293, 7.266, 9.817], [-3.197, 7.385, 10.064], [3.064, 11.037, 10.057], [2.401, 3.68, 10.087], [2.173, 9.081, 10.424], [7.746, 5.423, 10.44], [1.482, 1.735, 10.47], [0.132, 5.131, 11.189], [6.378, 8.765, 11.14], [5.805, 1.423, 11.208], [-3.579, 9.36, 10.695], [7.721, 2.036, 10.717], [2.065, 5.698, 10.735], [-1.069, 6.908, 10.787], [5.197, 10.54, 10.745], [4.563, 3.188, 10.782], [0.908, 7.503, 10.71], [6.544, 3.806, 10.735], [0.231, 0.117, 10.575], [-1.343, 3.493, 11.182], [-0.599, 10.839, 11.11], [4.896, 7.134, 11.181], [-1.522, 8.884, 11.271], [4.131, 5.125, 11.174], [9.738, 1.447, 11.168], [-2.336, 5.43, 11.506], [3.927, 9.069, 11.51], [3.326, 1.673, 11.462], [6.637, 6.223, 12.139], [1.059, 9.877, 12.124], [0.357, 2.531, 12.126], [0.315, 1.898, 12.858], [2.974, 6.731, 12.411], [8.632, 3.069, 12.419], [7.13, 6.791, 12.746], [8.185, 3.812, 12.847], [-3.208, 10.403, 13.229], [2.522, 7.47, 12.842], [1.559, 10.437, 12.731]], "held_atoms": [0, 1, 2, 3, 4, 5, 6, 7, 8, 9, 10, 11, 12, 13, 14, 15, 16, 17, 18, 19, 20, 21, 22, 23, 24, 25, 26, 27, 28, 29, 30, 31, 32, 33, 34, 35, 36, 37, 38, 39, 40, 41, 42, 43, 44], "kicked_atoms": [106], "direction_of_the_kick": [0, 0, 1], "moves_of_over_0.2_Å_by_the_end_of_the_trial_at_22.12_eV": {"O 60": [0.08, 0.01, 0.22], "Hf 64": [0.12, -0.17, 0.02], "O 73": [0.25, -0.09, -0.01], "O 75": [0.09, -0.17, 0.22], "O 77": [-0.04, -0.07, 0.21], "O 80": [0.17, 0.1, -0.1], "O 82": [-0.09, -0.57, 0.03], "O 84": [-0.3, 0.12, 0.17], "O 85": [0.24, 0.12, 0.17], "O 89": [0.2, -0.37, 0.39], "Hf 90": [0.03, -0.19, -0.14], "Hf 91": [0.22, 0.19, 0.05], "Hf 92": [-0.31, -0.05, 0.04], "O 95": [0.11, 0.33, 0.36], "Hf 98": [0.06, -0.06, 0.29], "Hf 99": [0.06, 0.17, 0.18], "Hf 100": [-0.06, -0.02, 0.2], "Hf 101": [0.33, 0.02, -0.07], "O 102": [0.21, -0.12, 0.43], "O 103": [0.29, 0.07, -0.05], "O 104": [-0.07, -0.01, 0.94], "Hf 105": [-0.02, 0.25, 0.23], "Hf 106": [-1.43, -0.06, 4.62], "O 108": [-0.38, -0.03, 0.42], "O 111": [0.09, 0.2, 0.34], "O 113": [0.24, -0.69, 3.11], "O 114": [0.22, 0.16, 0.08], "O 115": [-2.07, 0.91, 5.21], "O 116": [0.06, 0.22, 0.19], "H 117": [-0.1, 0.18, 0.13], "O 118": [0.22, -0.14, 0.29], "O 119": [0.34, -0.04, 0.3], "H 120": [0.03, -0.52, 0.38], "H 121": [0.43, -0.19, 0.55], "Br 122": [-1.17, -0.09, 2.7], "H 123": [0.33, -0.09, 0.3], "H 124": [-2.54, -0.13, 5.43]}}, "run_times": ["r²SCAN relaxation in VASP (125 atoms): 565 s on 32 vCPUs (AMD EPYC).", "single point in VASP (r²SCAN), 9 runs (120 to 125 atoms): 130 to 1,790 s each on 32 vCPUs (AMD EPYC, Intel Xeon).", "single points of a free atom or molecule in VASP, in several spin states (r²SCAN), 5 runs (1 to 5 atoms): 139 to 1,190 s each on 16 vCPUs (AMD EPYC, Intel Xeon).", "a leg of a r²SCAN trajectory in VASP, 17 runs (125 atoms): 804 to 5,119 s each on 32 vCPUs (AMD EPYC, Intel Xeon).", "single points in VASP (r²SCAN, r²SCAN+rVV10, PBEsol, RPBE), 2 runs (124 to 125 atoms): 249 to 1,150 s each on 32 vCPUs (AMD EPYC).", "single points of a free atom or molecule in VASP, in several spin states (r²SCAN, r²SCAN+rVV10, PBEsol, RPBE) (1 atoms): 642 s on 16 vCPUs (AMD EPYC).", "r²SCAN single point in VASP, with Bader's charges by critic2 (125 atoms): 238 s on 32 vCPUs (AMD EPYC).", "single points in VASP (r²SCAN, HSE06), 2 runs (124 to 125 atoms): 996 to 1,963 s each on 32 vCPUs (AMD EPYC).", "single points of a free atom or molecule in VASP, in several spin states (r²SCAN, HSE06) (1 atoms): 798 s on 16 vCPUs (Intel Xeon)."]}